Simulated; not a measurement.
{"formula": "TiMo2", "space_group": "Fmmm", "property": "plasma frequency and Fermi velocity", "method": {"name": "r²SCAN", "program": "The DFT code and BoltzTraP2 26.3.1", "known_error": "In our tests on 28 metals, its plasma frequencies missed the measured ones by 13% in the median and were mostly too high, most of all in the magnets Fe and FeSn, at 1.7 and 2.6 times the measured."}, "notes": ["BoltzTraP2 interpolated the bands from 711 irreducible k-points. The sums over the Fermi surface are at 300 K, without spin–orbit coupling. The plasma frequency is Drude's, unscreened. All electrons are taken to have one mean free path λ, which isn't calculated. Correlations that make electrons heavier are left out."], "caution": "The crystal's structure or ground state is in some doubt; see the notes after the results.", "structure": {"cell": {"a": 3.147, "b": 4.558, "c": 13.197}, "sites": [["Ti", "4a", 0, 0, 0], ["Mo", "8i", 0, 0, 0.3314]], "relaxed_in": "r²SCAN", "starting_structure": "a calculated one from the Alexandria database"}, "values": {"plasma_frequency_eV": 6.96, "rms_fermi_velocity_1e5_m_per_s": 5.55, "resistivity_times_mean_free_path_1e-16_ohm_m2": 6.15, "lowest_plasma_frequency_eV": 6.24, "highest_plasma_frequency_eV": 7.56, "resistivity_times_mean_free_path_along_best_axis_1e-16_ohm_m2": 4.93, "resistivity_times_mean_free_path_along_worst_axis_1e-16_ohm_m2": 7.62}, "ground_state": {"method": "r²SCAN", "program": "dft", "energy_above_hull_meV_per_atom": 89, "magnetic_order": "none"}, "notes_on_the_results": {"notes": ["The plasma frequency is 7.56 eV along a, 7.02 along b and 6.24 along c, with a root mean square of 6.96. On their own k-mesh, these sums have 0.95 states per eV and atom at the Fermi level.", "The resistivity times λ is 4.93 × 10⁻¹⁶ Ω m² along a, 6.51 along b and 7.62 along c, with a harmonic mean of 6.15.", "The remaining notes are on the crystal's structure and ground state.", "The crystal lies 89 meV per atom above another structure of this formula, one from OQMD in space group I4/mmm."]}, "run_times": {"this_property": ["r²SCAN single point with band energies, 3 runs (3 atoms, 945 k-points): from 10 s (bands at 264 k-points) to 15 s (bands at 711 k-points) on 4 vCPUs (Intel Xeon), summing to 36 s.", "BoltzTraP2, band interpolation and Boltzmann transport, 2 runs (3 atoms, 4 bands): 16 s (264 irreducible k-points) and 16 s (711 irreducible k-points) on 4 vCPUs (Intel Xeon).", "Together these used 4.5 vCPU-minutes."]}}